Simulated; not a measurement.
{"formula": "MgMnB4", "space_group": "P6/mmm", "property": "relaxed structure and formation energy", "method": {"name": "r²SCAN", "program": "dft", "known_error": "On magnetic metals in our tests, it missed measured formation enthalpies by 0.08 eV per atom and volumes by 2% on average. Its competing phases and elements may have used any of our builds. Put on one zero, their energies agreed within 0.13 meV per atom in nine of ten, but about one magnetic run in fifty ended in another state."}, "notes": ["A learned potential took the relaxation's first steps, and DFT finished it. No distortion of lower symmetry was looked for, except any that an order of spins or orbitals brings, so the crystal may be unstable against one.", "The hull is built from a list of measured and predicted phases of these elements, in the same method. Most of those were relaxed by a learned potential and then loosely by DFT, which in a few left the potential's cell as it was.", "In our tests the cohesive energies of 22 transition metals missed by 0.4 eV per atom on average, and a compound carries its elements' errors in proportion.", "The states at the Fermi level are averaged over about 0.1 eV.", "r²SCAN can give a metal moments that are too large, or that the real one lacks, and can choose the wrong order."], "caution": "Some of these results are doubtful; see the notes after them.", "structure": {"cell": {"a": 3.029, "c": 6.625}, "sites": [["Mg", "1a", 0, 0, 0], ["Mn", "1b", 0, 0, 0.5], ["B", "4h", "1/3", "2/3", 0.2665]], "relaxed_in": "r²SCAN", "before_relaxation": {"source": "a calculated one from the Open Quantum Materials Database", "space_group": "P6/mmm", "cell": {"a": 3.001, "c": 6.6}, "sites": [["Mg", "1a", 0, 0, 0], ["Mn", "1b", 0, 0, 0.5], ["B", "4h", "1/3", "2/3", 0.2724]]}}, "values": {"formation_energy_eV_per_atom": -0.248, "energy_above_hull_meV_per_atom": 46, "cohesive_energy_eV_per_atom": 5.2, "band_gap_eV": 0.0, "states_at_fermi_level_per_eV_per_atom": 0.27, "unenhanced_sommerfeld_coefficient_mJ_per_K2_per_mol_of_atoms": 0.64, "density_g_per_cm3": 3.86, "volume_Å3_per_atom": 8.77, "magnetic_order": "antiferromagnetic", "kind_of_order_is_decided_in_this_method": false, "net_moment_μB_per_formula_unit": 0.0, "dimensions_of_bonding": 3, "is_polar": false, "nearest_neighbours_Å": {"B–B": 1.75, "Mn–B": 2.33, "Mg–B": 2.49}, "neighbours": {"Mg": "12 B at 2.49 Å and 6 Mg at 3.03 Å", "Mn": "12 B at 2.33 Å and 6 Mn at 3.03 Å", "B": "3 B at 1.75 Å, 3 Mn at 2.33 Å and 3 Mg at 2.49 Å"}, "shortest_distances_of_other_pairs_Å": {"Mg–Mn": 3.31}, "lowest_mixture_of_other_formulas": [{"formula": "Mg2MnB6", "space_group": "Pbam", "share_of_atoms": 0.667, "formation_energy_eV_per_atom": -0.269, "structure_is_from": "OQMD"}, {"formula": "MnB", "space_group": "Pnma", "share_of_atoms": 0.185, "formation_energy_eV_per_atom": -0.468, "structure_is_from": "the Materials Project"}, {"formula": "MgB7", "space_group": "Imma", "share_of_atoms": 0.148, "formation_energy_eV_per_atom": -0.16, "structure_is_from": "the Materials Project"}], "energy_above_that_mixture_meV_per_atom": 41}, "notes_on_the_results": {"notes": ["The formation energy is relative to hcp Mg, antiferromagnetic δ-Mn (lower in r²SCAN than its usual form) and α-rhombohedral B.", "The crystal lies 46 meV per atom above another structure of this formula, one from OQMD in space group Pbam. That structure has a formation energy of −0.295 eV per atom and 8.7 Å³ per atom, and is listed with 24 atoms in its primitive cell. On its own mesh of k-points, that structure's gap is zero in r²SCAN.", "The magnetic order is undecided, since the lowest states are too close to rank with confidence.", "Its electrons could fill whole bands, but these overlap the next by at least 1.16 eV."]}, "run_times": {"relaxation_and_ground_state": ["The learned potential PET-OMat, first guess at the structure, which DFT may not use (6 atoms): 7 s on 4 vCPUs (Intel Xeon).", "r²SCAN single point, 7 runs (spin-polarised): from 8 s (6 atoms, 256 k-points) to 20 s (6 atoms, 2,048 k-points) on 4 vCPUs (Intel Xeon), summing to 89 s.", "r²SCAN single point, 7 runs (spin-polarised): from 8 s (12 atoms, 588 k-points, light settings) to 11 s (12 atoms, 1,024 k-points) on 16 vCPUs, summing to 69 s.", "r²SCAN relaxation (6 atoms, 882 k-points, spin-polarised, 8 steps): 20 s on 4 vCPUs (Intel Xeon).", "r²SCAN relaxation, 4 runs (spin-polarised): from 10 s (12 atoms, 432 k-points, 7 steps) to 22 s (24 atoms, 180 k-points, 6 steps) on 16 vCPUs (Intel Xeon), summing to 54 s.", "r²SCAN single point with band energies (12 atoms, 1,024 k-points, bands at 174 k-points, spin-polarised): 13 s on 16 vCPUs (Intel Xeon).", "Together these used 44 vCPU-minutes."]}}